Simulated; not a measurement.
{"formula": "IrAu4Zn5", "space_group": "P4/mmm", "property": "surface energy and work function", "of": {"face": "(1 0 0)", "terminations": ["5 Zn, with IrAu4 at 1.53 Å beneath it as cut", "IrAu4, with 5 Zn at 1.53 Å beneath it as cut"]}, "method": {"name": "r²SCAN on a slab", "program": "dft", "known_error": "In our r²SCAN tests, work functions were 0.2 eV too low on average and up to 0.7 (37 faces of 16 crystals), and five elements' mean surface energies within 21% of measurement; compounds' are untested."}, "notes": ["The surface stress is rough: in our test on one face of a metal, it went from 0.8 to 1.9 N/m with the mesh and the thickness.", "The slab's two sides differ, so its energy and stress are their means, and any pair of numbers is in the order of the terminations.", "The slab is bare and stoichiometric. A learned potential (PET-OMat) chose its cut and starting positions, from which r²SCAN relaxed it, with its middle held. A reconstruction may have been missed, and no other thickness was tried.", "The values leave out spin–orbit coupling."], "structure": {"cell": {"a": 3.052, "c": 16.297}, "sites": [["Ir", "1a", 0, 0, 0], ["Au", "2g", 0, 0, 0.1921], ["Au", "2g", 0, 0, 0.3982], ["Zn", "1d", 0.5, 0.5, 0.5], ["Zn", "2h", 0.5, 0.5, 0.0887], ["Zn", "2h", 0.5, 0.5, 0.2949]], "relaxed_in": "r²SCAN", "starting_structure": "a calculated one from the Alexandria database", "slab": {"atoms": 40, "thickness_A": 12.2, "surface_cell": {"a": 3.05, "b": 16.3, "gamma": 90.0}}}, "values": {"mean_surface_energy_J_per_m2": 1.44, "work_function_eV": [3.64, 4.93], "mean_tensile_surface_stress_averaged_over_directions_N_per_m": 1.5, "outer_atoms_move_out_from_slab_middle_A": [{"Zn": {"least": -0.17, "greatest": -0.02}}, {"Ir": -0.14, "Au": {"least": -0.17, "greatest": 0.21}}]}, "ground_state": {"method": "r²SCAN", "program": "dft", "energy_above_hull_meV_per_atom": 12, "magnetic_order": "none"}, "notes_on_the_results": {"notes": ["The cut breaks 32.2 Au–Zn (2.72 to 2.74 Å), 10.1 Zn–Zn (3.05 Å), 8.0 Au–Au (3.05 Å), 8.0 Ir–Zn (2.60 Å) and 2.0 Ir–Ir (3.05 Å) bonds per nm², for the two new faces together.", "Another cut of this face gives 1.37 J/m², as the mean of its two sides."]}, "run_times": {"this_property": ["The learned potential PET-OMat, first guess at the structure, which DFT may not use (10 atoms): 9 s on 4 vCPUs (AMD EPYC).", "The learned potential PET-OMat, screening and relaxations of candidate slabs, 4 runs (at most 112 atoms): from 25 s (1 face) to 6.4 min (15 faces) on 16 vCPUs (AMD EPYC), summing to 9.8 min.", "r²SCAN relaxation in a fixed cell, 5 runs (cell with vacuum): from 6 s (10 atoms, 144 k-points, 3 steps) to 3.4 min (40 atoms, 36 k-points, 8 steps) on 16 vCPUs, summing to 6.3 min.", "r²SCAN single point (10 atoms, 324 k-points, cell with vacuum): 62 s on 4 vCPUs (Intel Xeon).", "r²SCAN single point, 8 runs: from 13 s (10 atoms, 1,584 k-points) to 2.5 min (40 atoms, 72 k-points, cell with vacuum) on 16 vCPUs, summing to 8.1 min.", "Together these used 6.5 vCPU-hours.", "These runs were for 5 cuts of its faces together."]}}